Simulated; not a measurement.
{"formula": "Rb2KScF6", "space_group": "P2_1/c", "property": "relaxed structure and formation energy", "method": {"name": "r²SCAN", "program": "dft", "known_error": "On oxides and halides in our tests, it missed measured formation enthalpies by 0.07 eV per atom and volumes by 1% on average. Its competing phases and elements may have used one too. Put on one zero, their energies agreed within 0.13 meV per atom in nine of ten, but about one magnetic run in fifty ended in another state."}, "notes": ["A learned potential took the relaxation's first steps, and DFT finished it. No distortion of lower symmetry was looked for, except any that an order of spins or orbitals brings, so the crystal may be unstable against one.", "The hull is built from a list of measured and predicted phases of these elements, in the same method. Most of those were relaxed by a learned potential and then loosely by DFT, which in a few left the potential's cell as it was.", "In our tests the cohesive energies of 22 transition metals missed by 0.4 eV per atom on average, and a compound carries its elements' errors in proportion.", "A label such as F1 counts that element's sites, in the structure's order.", "The gap of a halide in r²SCAN is typically 25 to 35% too narrow, by our tests."], "values": {"formation_energy_eV_per_atom": -3.568, "energy_above_hull_meV_per_atom": 0, "cohesive_energy_eV_per_atom": 4.73, "band_gap_eV": 7.61, "gap_is_direct": false, "least_direct_gap_eV": 7.62, "density_g_per_cm3": 3.36, "volume_Å3_per_atom": 18.22, "magnetic_order": "none", "dimensions_of_bonding": 3, "is_polar": false, "nearest_neighbours_Å": {"Sc–F": 2.02, "K–F": 2.56, "Rb–F": 2.83}, "neighbours": {"Rb": "10 F (8 at 2.83 to 3.16 and 2 at 3.56 to 3.57 Å) [2 more F at 3.74 to 3.78 Å]", "K": "6 F (4 at 2.56 and 2 at 2.58 Å) [KF₆ octahedron]", "Sc": "6 F at 2.02 Å [ScF₆ octahedron]", "F1": "1 Sc at 2.02 Å, 1 K at 2.56 Å and 4 Rb (2 at 2.83 to 2.92 and 2 at 3.56 to 3.57 Å)", "F2": "1 Sc at 2.02 Å, 1 K at 2.56 Å and 3 Rb (1 at 2.85, 1 at 3.09 and 1 at 3.16 Å)", "F3": "1 Sc at 2.02 Å, 1 K at 2.58 Å and 3 Rb (1 at 2.84, 1 at 3.09 and 1 at 3.16 Å)"}, "shortest_distances_of_other_pairs_Å": {"Rb–Sc": 3.74, "Rb–K": 3.74}, "lowest_mixture_of_other_formulas": [{"formula": "Rb3ScF6", "space_group": "P2_1/c", "share_of_atoms": 0.667, "formation_energy_eV_per_atom": -3.546, "structure_is_by_analogy": true}, {"formula": "K3ScF6", "space_group": "P2_1/c", "share_of_atoms": 0.333, "formation_energy_eV_per_atom": -3.566, "structure_is_by_analogy": true}], "energy_above_that_mixture_meV_per_atom": -15}, "measured": ["Measured at 150 K: a = 6.363 Å, b = 6.349 Å, c = 11.007 Å and β = 125.21° (European Journal of Solid State and Inorganic Chemistry 33, 893, 1996; COD 4030834). The relaxed volume is 0.3% larger. In the measured cell, the relaxed fractional coordinates put every atom within 0.08 Å of its measured place.", "Measured: volume 18.16 Å³/atom (150 K, diffraction).", "Measured: volume 18.17 Å³/atom (150 K, diffraction)."], "structure": {"cell": {"a": 6.345, "b": 6.39, "c": 10.987, "beta": 125.09}, "sites": [["Rb", "4e", 0.2567, 0.0318, 0.7501], ["K", "2a", 0, 0, 0], ["Sc", "2d", 0.5, 0, 0.5], ["F", "4e", 0.2155, 0.0193, 0.2808], ["F", "4e", 0.2785, 0.6863, 0.0318], ["F", "4e", 0.355, 0.2457, 0.0375]], "relaxed_in": "r²SCAN", "before_relaxation": {"source": "a measured one from the Crystallography Open Database", "space_group": "P2_1/c", "cell": {"a": 6.363, "b": 6.349, "c": 11.007, "beta": 125.21}, "sites": [["Rb", "4e", 0.255, 0.021, 0.751], ["K", "2a", 0, 0, 0], ["Sc", "2d", 0.5, 0, 0.5], ["F", "4e", 0.221, 0.011, 0.279], ["F", "4e", 0.277, 0.689, 0.029], ["F", "4e", 0.347, 0.244, 0.031]]}}, "notes_on_the_results": {"notes": ["The formation energy is relative to bcc Rb, bcc K, hcp Sc (ferromagnetic in r²SCAN, unlike the real metal; the moments lower it by about 40 meV per atom) and F₂ molecules.", "Another structure of this formula, a measured one (COD 4030835) in space group I4/m, lies 1 meV per atom above the crystal, which counts as a tie, and has nearly the same volume.", "The relaxed crystal is itself among the listed phases, one from the Materials Project, and the Materials Project or the COD lists a sample in its space group.", "No moments survive from a start with parallel spins.", "The band gap is indirect, from the zone-boundary point k = (0, 0.5, 0.5) to Γ. The least direct gap lies at Γ. Here k is in the reciprocal axes of the conventional cell."]}, "run_times": {"relaxation_and_ground_state": ["r²SCAN single point (20 atoms, 24 k-points, spin-polarised): 17 s on 4 vCPUs (AMD EPYC).", "r²SCAN single point (20 atoms, 96 k-points): 9 s on 16 vCPUs (AMD EPYC).", "r²SCAN relaxation (20 atoms, 24 k-points, 5 steps): 9 s on 16 vCPUs (AMD EPYC).", "r²SCAN single point with band energies, 2 runs (20 atoms, 24 k-points): 9 s (bands at 40 k-points) and 13 s (bands at 85 k-points) on 16 vCPUs (AMD EPYC).", "Together these used 12 vCPU-minutes."]}}